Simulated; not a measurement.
{"formula": "Sr3LaAu4", "space_group": "Im-3m", "property": "orbital make-up of the electronic states", "method": {"name": "r²SCAN, with Löwdin's projections of the states", "program": "our DFT code", "known_error": "In our tests on 61 crystals, our DFT code and VASP agreed within 0.05 eV on a centre and 1 point on a share nine times in ten, but another choice of orbitals often changes a share by 10 to 60% of itself, and typically moves a centre by 0.1 eV, or by 0.3 for an early metal's d and 0.7 for a metal's p."}, "notes": ["Our DFT code projects the states on free atoms' orbitals, made orthogonal by Löwdin's method, and our own script averages over energy, so counts and shares are approximate.", "A shell's centre is the mean energy of the middle 80% of its filled states, over all its element's atoms, and its marks are the means around their 10% and 90% points. Its count includes its share of the bonds, so a formally empty shell has one too.", "Energies are from the Fermi level, and states are counted down to −12 eV, or −17 for La 5d. A shell may have gaps between its marks, so its centre is a mean and needn't be a level. Weight in a distant band can pull a mark far out, and the centre too.", "Densities of states are of both spins, and are converged to about 5%, except beside narrow peaks and in dips. Those at the Fermi level are averaged over about 0.1 eV, so beside a steep edge they take in its tail.", "The rest of the states lies in shells that aren't named, such as most elements' outer s, or in no orbital, as between the atoms. Most metals' empty p shells aren't projected on, so their neighbours' counts and shares take in part of that weight.", "The empty d shell of Sr is projected on for the shares, and not for the counts.", "The d shells of Sr and La are wide enough to take in part of the neighbours' states, so their weight in the filled states and at the Fermi level can be too high.", "The f shell of La is empty in the free atom, so its count is mixed in from other states, and its weight in the filled states and at the Fermi level depends much on the projection.", "These states are calculated without spin–orbit coupling, which would split Au 5d."], "values": {"filled_shells": {"La 5d": {"electrons_per_atom": 2.6, "centre_eV": -2.17, "lower_mark_eV": -5.1, "upper_mark_eV": -0.2}, "La 4f": {"electrons_per_atom": 0.2, "centre_eV": -2.18, "lower_mark_eV": -4.9, "upper_mark_eV": -0.1}, "Au 5d": {"electrons_per_atom": 9.8, "centre_eV": -4.68, "lower_mark_eV": -5.1, "upper_mark_eV": -4.1}}, "states_at_the_fermi_level_per_eV_per_atom": 0.71, "mean_states_per_eV_per_atom_in_ranges_from_the_fermi_level": {"−1.5 to 0 eV": 0.4, "−0.3 to 0 eV": 0.7, "0 to 0.3 eV": 0.82, "0 to 1.5 eV": 0.75}, "shares_at_the_fermi_level_percent": {"Sr 4d": 37, "La 5d": 24, "Au 5d": 5, "La 4f": 3, "the rest": 31}, "states_at_the_fermi_level_per_eV_per_atom_of_its_element": {"Sr 4d": 0.69, "La 5d": 1.39, "La 4f": 0.16, "Au 5d": 0.069}}, "structure": {"cell": {"a": 7.575}, "sites": [["Sr", "6b", 0, 0.5, 0.5], ["La", "2a", 0, 0, 0], ["Au", "8c", 0.25, 0.25, 0.25]], "relaxed_in": "r²SCAN", "starting_structure": "a calculated one from the Alexandria database"}, "ground_state": {"method": "r²SCAN", "program": "our DFT code", "energy_above_hull_meV_per_atom": 61, "magnetic_order": "none"}, "notes_on_the_results": {"notes": ["Within 1.5 eV of the Fermi level the density of states, per eV and atom and averaged over about 0.1 eV, is highest (1.83) at the upper end of that range. Within 1.5 eV of the Fermi level it is lowest (0.093) at the lower end of that range."]}, "run_times": {"this_property": ["Our DFT code, r²SCAN single point with density of states, 2 runs (8 atoms, 7×7×7 k-mesh, 12×12×12 k-mesh for the density of states): 31 to 33 s each on 4 vCPUs (AMD EPYC).", "Of these, the runs added for the analysis of the shells (methods run: r²SCAN) used 2.1 vCPU-minutes.", "Of these, the runs added for the analysis of the Fermi level (methods run: r²SCAN) used 2.2 vCPU-minutes.", "A calculation may also rest on runs that weren't added for it."]}}